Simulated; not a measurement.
{"formula": "Ca3Ga2Sn2SiO12", "space_group": "I4_1/acd", "property": "effective masses", "method": {"name": "r²SCAN without spin–orbit coupling or phonons, as the bare bands' conductivity masses, averaged over each edge's carriers at 300 K", "program": "The DFT code and BoltzTraP2 26.3.1", "known_error": "We have no test on bands as narrow as its holes', whose masses depend strongly on the functional, and whose real carriers often hop as small polarons, while in our tests the electrons' masses of 12 semiconductors were 8% off HSE06's."}, "notes": ["A carrier's mass is the harmonic mean over directions.", "The distance to the next band is the least at one k-point, among the states within 0.1 eV of the edge.", "The remaining notes are on the crystal's structure and ground state.", "The gap in r²SCAN is typically 20 to 30% too narrow, by our tests."], "values": {"electron_mass_mₑ": 0.38, "electron_density_of_states_mass_mₑ": 0.38, "effective_density_of_conduction_states_at_300_K_per_cm3": 5.8e+18, "conduction_bottom_at": "Γ", "distance_to_the_next_conduction_band_eV": 1.74, "hole_mass_mₑ": 3.4, "hole_masses_by_direction_mₑ": {"in the ab plane": 4.9, "along c": 2.0}, "hole_density_of_states_mass_mₑ": 4.0, "effective_density_of_valence_states_at_300_K_per_cm3": 2e+20, "valence_top_at": "Γ", "distance_to_the_next_valence_band_eV": 0.0}, "structure": {"origin_choice": 2, "cell": {"a": 12.539, "c": 12.344}, "sites": [["Ca", "8b", 0, 0.25, 0.125], ["Ca", "16e", 0.1243, 0, 0.25], ["Ga", "16e", 0.374, 0, 0.25], ["Sn", "16c", 0, 0, 0], ["Si", "8a", 0, 0.25, 0.375], ["O", "32g", 0.0293, 0.0565, 0.6518], ["O", "32g", 0.0459, 0.1575, 0.9569], ["O", "32g", 0.1513, 0.0268, 0.4484]], "relaxed_in": "r²SCAN", "starting_structure": "a calculated one from the Materials Project"}, "ground_state": {"method": "r²SCAN", "program": "dft", "energy_above_hull_meV_per_atom": 0, "magnetic_order": "none"}, "run_times": {"this_property": ["r²SCAN single point with band energies, 6 runs (80 atoms, 16 k-points): from 19 s (bands at 13 k-points) to 8.7 min (bands at 320 k-points) on 16 vCPUs, summing to 23 min.", "BoltzTraP2, band interpolation and Boltzmann transport (80 atoms, 19 bands, 195 irreducible k-points): 7 s on 4 vCPUs (AMD EPYC).", "Together these used 6.2 vCPU-hours."]}}